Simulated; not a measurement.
{"step": "Al(N(CH3)2)* → Al* + N(CH3)2*", "face": "W(110)", "about": "Part of a network of reactions for the thermal atomic layer deposition of W on itself. The slab was cut from the crystal at rev-vdW-DF2's lattice (a = 3.172 Å), and is 6.7 Å thick, with its lowest 50% of atoms held. In rev-vdW-DF2's tests of this slab with Cl, CO and an adatom, a finer k-mesh than the energies' moved an energy of adsorption by up to 0.04 eV (2.1%), a wider cell (where the site was the same) by 0.010 eV (0.5%), and more held layers by 0.02 eV (0.8%), where the percentages are of those energies' mean size.", "method": "Plane-wave PAW DFT in our DFT code. rev-vdW-DF2 made the structures and vibrations, from starts that learned potentials proposed, and r²SCAN+rVV10, optB88-vdW and RPBE are single points on those structures. optB88-vdW is close kin to rev-vdW-DF2, so their agreement shows little, and RPBE has no dispersion, so it binds large fragments too weakly. A star marks what is adsorbed. Each fragment is alone in its cell on a clean face, where a film that grows is crowded and rough. Energies are electronic, with no zero-point energy unless they say so. The slab is W64, with its lowest 32 atoms held, in a cell of 1.14 nm² by 25 Å, with a dipole correction. Its k-mesh is 3×3 for structures and 3×3 for energies, which are extrapolated from a Gaussian smearing of 0.2 eV. Each energy had a search for lower electronic states. rev-vdW-DF2's also tested for a magnet, and the other methods have spin only where it found one. Wavenumbers are with the slab held still, so by the reduced mass the stretch of a bond to one of its atoms is too low, by up to about half where that atom is much the lighter. Reactants and products are each at their lowest found, and apart, from runs that aren't among those timed here. Atoms count as bonded within 1.22 times the sum of their covalent radii plus 0.1 Å, and hollows of different stacking aren't told apart.", "search": "The learned potential PET-MAD began 18 scans and 40 guesses with the bonds half made, and refined the lowest, which it also tried at 24 other places. Another learned potential climbed from 32 copies of the lowest tops. DFT tried 2 of the lowest paths, and a lower one may exist. Moves between sites and conformers are taken to be faster than the step. One calculator jumped between all these structures, which is the likely cause of any warning on its trajectory's energy.", "known_errors": ["Against 15 barriers of small molecules on Ru, Rh, Ir and NiAl, derived from measurements (three are those of functionals that match molecular beams, one of them RPBE), the mean absolute error was 0.41 eV (46% of the mean size) in rev-vdW-DF2, 0.50 (55%) in r²SCAN+rVV10, 0.35 (39%) in optB88-vdW and 0.16 (18%) in RPBE. On average rev-vdW-DF2 put the 7 from the gas 0.56 eV (77%) too low, the 5 splittings on the surface 0.29 eV (31%) too low and the 3 recombinations 0.28 eV (22%) too high. In rev-vdW-DF2, 29 differences between them of over 0.2 eV (0.87 on average) were 58% off, and 86% had the right sign. So rev-vdW-DF2 missed our pass mark (0.2 eV and 25%, with differences under 50% off and 85% right in sign). RPBE met it. Trends between faces are barely tested. No measured case had a halogen, a precursor or a large ligand, or was on Mo or a silicide.", "In all 26 whole reactions that were checked against tabulated enthalpies (of metal halides, carbonyls and RuO₄), all four methods put the way from the gaseous precursor to the film too far uphill, by a mean 1.6 to 1.9 eV a molecule (47% to 57% of the mean size). Their spread doesn't show this error, and how it's shared among the steps is unknown.", "A random 162 steps were searched again on PET-MAD alone, about three times as hard and from another seed. In rev-vdW-DF2 its top was over 0.1 eV lower (about 14% of a typical barrier) in 24, and that much higher in 11. Only 10 of the lower ones were converged saddles that lead to the products, and those were at most 0.5 eV lower.", "As a test of the program alone, VASP made r²SCAN+rVV10 single points on the same structures for 1099 steps of smaller fragments without spin. Its barriers differed from our DFT code's by a mean 0.004 eV (0.6% of their mean size), and by at most 0.03."], "outcome": "The top is a saddle that was converged on DFT's forces, with a negative curvature along its mode. DFT relaxations from its two sides gave the structures before and after it. Those could stop at 0.05 eV/Å, so either may be a shelf and no true minimum.", "top_above_the_reactants_eV": {"rev-vdW-DF2": 0.53, "r²SCAN+rVV10": 0.62, "optB88-vdW": 0.54, "RPBE": 0.53, "range": "0.09 eV, 16% of their mean size (0.09 eV without RPBE)"}, "reaction_energy_eV": {"rev-vdW-DF2": -0.13, "r²SCAN+rVV10": -0.16, "optB88-vdW": -0.09, "RPBE": -0.03, "range": "0.13 eV, 127% of their mean size (0.07 eV without RPBE)", "signs": "too near zero to tell"}, "rates": {"about": "By transition-state theory, at kT/h over the highest in free energy of the top and the two sides, with no tunnelling, diffusion or count of equivalent paths. Where two fragments meet, a constant is per site, and is to be multiplied by both coverages. The adsorbate's atoms vibrate harmonically on a rigid slab, with imaginary modes and those under 50 cm⁻¹ raised to that, which understates the entropy of what is loosely bound.", "°C": [200, 300, 400], "forward": {"rev-vdW-DF2_zero_point_change_to_the_top_eV": -0.04, "rev-vdW-DF2_prefactor_over_the_top_at_300_°C_per_s": "5.1e+12", "log10_rate_constant_per_s": {"rev-vdW-DF2": [7.5, 8.4, 9.1], "r²SCAN+rVV10": [6.5, 7.6, 8.4], "optB88-vdW": [7.3, 8.3, 9.0], "RPBE": [7.4, 8.4, 9.1], "range": [1.0, 0.8, 0.7], "range_without_RPBE": [1.0, 0.8, 0.7]}}, "backward": {"rev-vdW-DF2_zero_point_change_to_the_top_eV": 0.0, "rev-vdW-DF2_prefactor_over_the_top_at_300_°C_per_s": "9.0e+12", "log10_rate_constant_per_s": {"rev-vdW-DF2": [5.9, 7.2, 8.1], "r²SCAN+rVV10": [4.7, 6.1, 7.2], "optB88-vdW": [6.2, 7.4, 8.3], "RPBE": [7.0, 8.1, 8.8], "range": [2.3, 2.0, 1.6], "range_without_RPBE": [1.5, 1.3, 1.1]}}}, "in_rev-vdW-DF2": {"apart": {"Al(N(CH3)2)*": "Al to 4 W; N to 1 W", "Al*": "Al to 4 W", "N(CH3)2*": "N to 2 W"}, "along_the_path": {"before": {"eV_against_the_top_on_the_structures_mesh": -0.5, "parting_Al1–N6_Å": 1.94, "bonded": "Al to 4 W; N to 1 W"}, "top": {"eV_against_the_top_on_the_structures_mesh": 0.0, "parting_Al1–N6_Å": 2.88, "bonded": "Al to 4 W; N to 1 W"}, "after": {"eV_against_the_top_on_the_structures_mesh": -0.64, "parting_Al1–N6_Å": 3.65, "bonded": "Al to 4 W; N to 2 W"}}, "at_the_top": {"bonds_to_the_slab_Å": {"Al1–W(s)": [2.59, 2.62, 2.87, 2.95], "N6–W(s)": [2.04]}, "own_bonds_Å": {"C2–N6": 1.47, "N6–C7": 1.47}, "bader_charge_e": 0.26, "bader_charges_e": {"Al1": 0.71, "C2": 0.29, "N6": -1.09, "C7": 0.3}, "work_function_eV": {"clean": 5.02, "with_it": 4.27}, "d_band_centre_of_the_bonded_atoms_when_clean_eV": 0.0, "largest_move_of_a_slab_atom_Å": 0.26, "wavenumbers_cm-1": "101i 78 97 114 148 190 192 262 266 287 329 511 914 991 1041 1094 1100 1183 1363 1383 1397 1408 1419 1427 2861 2867 2916 2926 2947 2966", "structure_Å": "Al1 0.00 0.00 1.99; C2 2.34 -2.65 3.03; H3 1.82 -2.42 3.98; H4 3.34 -3.07 3.27; H5 1.76 -3.41 2.49; N6 2.48 -1.43 2.23; C7 3.17 -0.42 3.05; H8 3.21 0.55 2.53; H9 4.20 -0.75 3.29; H10 2.62 -0.28 4.01; W(s) -1.70 1.23 0.04; W(s) -0.82 -1.42 -0.02; W(s) 1.09 1.29 -0.01; W(s) 1.98 -1.32 0.25"}}, "run_times": ["a search for a fragment's poses with the learned potential PET-MAD (74 atoms): 248 s on 16 vCPUs (Intel Xeon).", "a search for a step's saddles with the learned potential PET-MAD (74 atoms): 428 s on 16 vCPUs (AMD EPYC).", "rev-vdW-DF2 search for a saddle and its ends in our DFT code, with the learned potential PET-MAD choosing the steps (74 atoms): 902 s on 16 vCPUs (AMD EPYC).", "rev-vdW-DF2 relaxation of a slab in our DFT code (64 atoms): 78 s on 16 vCPUs (Intel Xeon).", "rev-vdW-DF2 single point on a slab in our DFT code, with a search for lower electronic states, 3 runs (64 to 74 atoms): 122 to 556 s each on 16 vCPUs (AMD EPYC, Intel Xeon).", "r²SCAN+rVV10 single point on a slab in our DFT code, with a search for lower electronic states, 2 runs (64 to 74 atoms): 151 to 538 s each on 16 vCPUs (AMD EPYC, Intel Xeon).", "optB88-vdW single point on a slab in our DFT code, with a search for lower electronic states, 2 runs (64 to 74 atoms): 45 to 54 s each on 16 vCPUs (AMD EPYC).", "RPBE single point on a slab in our DFT code, with a search for lower electronic states, 2 runs (64 to 74 atoms): 29 to 84 s each on 16 vCPUs (AMD EPYC, Intel Xeon).", "searches for saddles and their ends with a learned potential, and not DFT (74 atoms): 11 s on one shared H100.", "rev-vdW-DF2 force constants of an adsorbate by finite differences in our DFT code, 2 runs (74 atoms): 896 to 1,831 s each on 16 vCPUs (AMD EPYC, Intel Xeon)."]}